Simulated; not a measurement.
{"formula": "BaSr2Cu3O6", "space_group": "P4/mmm", "property": "magnetic ground state among collinear orders", "method": {"name": "r²SCAN+U (U = 3 eV on Cu)", "program": "dft", "known_error": "It can choose the wrong order, or give one to a crystal that really has none, and on three antiferromagnets of divalent Cu in our tests, r²SCAN with a U made the strongest coupling 1.3 to 1.9 times the measured one. Its competing phases and elements may have used any of our builds. Put on one zero, their energies agreed within 0.13 meV per atom in nine of ten, but about one magnetic run in fifty ended in another state."}, "notes": ["The moments are spins alone, and a site's is that within a sphere whose radius is about 0.4 of its atom's shortest bond.", "A label such as Cu1 counts that element's sites, in the structure's order."], "caution": "Some of these results are doubtful; see the notes after them.", "structure": {"cell": {"a": 3.832, "c": 12.286}, "sites": [["Ba", "1a", 0, 0, 0], ["Sr", "2g", 0, 0, 0.3033], ["Cu", "1d", 0.5, 0.5, 0.5], ["Cu", "2h", 0.5, 0.5, 0.1691], ["O", "2h", 0.5, 0.5, 0.3556], ["O", "4i", 0, 0.5, 0.1591]], "relaxed_in": "r²SCAN+U (U = 3 eV on Cu)", "starting_structure": "a calculated one from the Alexandria database"}, "values": {"magnetic_order": "ferrimagnetic", "kind_of_order_is_decided_in_this_method": false, "net_moment_μB_per_formula_unit": 0.37, "magnetisation_T": 0.024, "site_moments_μB": {"Cu1": 0.15, "Cu2": [0.42, -0.42], "O1": 0.12}, "spin_polarisation_at_fermi_level_percent": -69, "list_of_orders": [{"order": "spins opposed in all of the Cu2–Cu2 pairs at 3.82 Å, all at 4.20 Å and none at 8.08 Å", "energy_meV_per_magnetic_atom": -8.3}, {"order": "spins opposed in all of the Cu2–Cu2 pairs at 3.82 Å, none at 4.20 Å and none at 8.08 Å", "energy_meV_per_magnetic_atom": -8.0}, {"order": "the ground state's order (spins opposed in all of the Cu2–Cu2 pairs at 3.82 Å, all at 4.20 Å and all at 8.08 Å)", "energy_meV_per_magnetic_atom": -6.6}, {"order": "spins opposed in all of the Cu2–Cu2 pairs at 3.82 Å, none at 4.20 Å and all at 8.08 Å", "energy_meV_per_magnetic_atom": -6.4}, {"order": "parallel spins", "energy_meV_per_magnetic_atom": 0}]}, "ground_state": {"method": "r²SCAN+U", "program": "dft", "energy_above_hull_meV_per_atom": 121}, "notes_on_the_results": {"notes": ["By their coarse meshes of k-points, the list's energies can be several meV off.", "The polarisation is averaged over about 0.1 eV, and is negative since it favours the minority spin.", "The magnetic order is undecided, since the lowest states are too close to rank with confidence. One of them has opposed spins and no net moment, and the values are for another. Spins are opposed in all of the Cu2–Cu2 pairs at 3.83 Å and in all at 4.15 Å. The pairs that O bridges at over 140° are Cu–O–Cu at 3.83 Å (173°), all opposed; and Cu–O–Cu at 4.07 Å (180°), half opposed.", "This is the lowest state found from 17 collinear starts. The list's distances and energies, per magnetic atom, are from rougher runs with fewer k-points, on the structure relaxed from parallel spins. With the two compared states relaxed and with the full k-points, this state lies 6.6 meV per magnetic atom below parallel spins. The order that is lowest in the list ends 0.1 meV per magnetic atom above this one. The list leaves out further states, from +3.6 up. The atoms that count as magnetic here are 2/3 of the Cu.", "The electrons with a U may settle in several states, and this is the lowest that a search found in this cell.", "The ground state's Fermi level lies about 0.5 eV below a gap of about 0.5 eV, with 2 holes between them for every 24 atoms.", "The crystal comes out as a metal with its U, which suits insulators: a U favours moments, and an order of charges or orbitals that would open a gap can be missed."]}}